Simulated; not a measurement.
{"series": "Ions by the loss of Me from M(MeCp)Me, in the gas", "what_changes": "the central atom, M", "about": "These values are gathered from the members' own records, and the series may have further members that aren't given here. A pair of members is compared in the methods that have both. The methods disagree on it if two put it in opposite orders, each by more than any stated margin, and it's otherwise too close to tell if one is within that margin. Signs are counted likewise. A percentage is null where the mean size is within the margin. Agreement between methods doesn't show that they're right.", "quantities": [{"quantity": "the threshold at 0 K of dissociative attachment, with the electron on what is lost, in eV", "methods_and_checks": ["A threshold is the least energy that an electron has to bring for the parts at rest, with no barrier or resonance calculated, and a negative one means that the step gives out energy. Single points in PySCF, in a triple-zeta basis with diffuse functions (quadruple zeta for CCSD(T)), on ωB97X-D3(BJ) structures, with a shared spin–orbit shift and, unless the value is vertical, zero-point energy. A member may never have been made. Each ion has the lowest form that any start reached. Other isomers weren't searched for, and may lie lower. Thresholds of attachment aren't checked against measurements."], "members": [{"member": "e⁻ + Zr(MeCp)Me → Zr(MeCp) + CH3⁻", "note": "The methods disagree on the spin of Zr(MeCp): the doublet is lower in B2GP-PLYP-D3(BJ), by up to 0.07 eV. The relaxed Zr(MeCp) is taken as the quartet in every method. In B2GP-PLYP-D3(BJ), Zr(MeCp) slid away from the electronic state that it started in.", "ωB97M-V": 3.09, "PBE0-D3(BJ)": 3.03, "r²SCAN-D4": 2.99, "B2GP-PLYP-D3(BJ)": 3.35, "CCSD(T)": 3.12}, {"member": "e⁻ + Hf(MeCp)Me → Hf(MeCp) + CH3⁻", "note": "In ωB97M-V, Hf(MeCp)Me is a mixture of spins (⟨S²⟩ is 0.40, against 0.00 for a pure singlet), and no energy is corrected for that. In the reference determinant of CCSD(T), Hf(MeCp) is a mixture of spins (⟨S²⟩ is 0.96, against 0.75 for a pure doublet), which makes CCSD(T) and B2GP-PLYP-D3(BJ) less sure.", "ωB97M-V": 3.08, "PBE0-D3(BJ)": 3.13, "r²SCAN-D4": 3.11, "B2GP-PLYP-D3(BJ)": 3.13, "CCSD(T)": 2.88}, {"member": "e⁻ + Pt(MeCp)Me → Pt(MeCp) + CH3⁻", "note": "The triplet of Pt(MeCp)Me lies too close to its singlet to be sure of its spin.", "ωB97M-V": 2.85, "PBE0-D3(BJ)": 2.82, "r²SCAN-D4": 2.77, "B2GP-PLYP-D3(BJ)": 2.97, "CCSD(T)": 2.88}, {"member": "e⁻ + Al(MeCp)Me → Al(MeCp) + CH3⁻", "ωB97M-V": 0.9, "PBE0-D3(BJ)": 1.21, "r²SCAN-D4": 1.28, "B2GP-PLYP-D3(BJ)": 1.05, "CCSD(T)": 0.95}, {"member": "e⁻ + Ga(MeCp)Me → Ga(MeCp) + CH3⁻", "ωB97M-V": 0.23, "PBE0-D3(BJ)": 0.42, "r²SCAN-D4": 0.43, "B2GP-PLYP-D3(BJ)": 0.32, "CCSD(T)": 0.23}, {"member": "e⁻ + In(MeCp)Me → In(MeCp) + CH3⁻", "ωB97M-V": 0.2, "PBE0-D3(BJ)": 0.34, "r²SCAN-D4": 0.35, "B2GP-PLYP-D3(BJ)": 0.18, "CCSD(T)": 0.13}], "agreement": {"margin": 0.05, "all methods": {"on_each_member's_sign": {"agree": 6, "disagree": 0}, "on_each_pair's_order": {"agree": 12, "disagree": 1, "too_close_to_tell": 2}}, "PBE0-D3(BJ) against ωB97M-V": {"on_each_member's_sign": {"agree": 6, "disagree": 0}, "on_each_pair's_order": {"agree": 13, "disagree": 0, "too_close_to_tell": 2}, "mean_difference": 0.1, "mean_absolute_difference_as_percent_of_the_mean_size": 7.5, "mean_absolute_difference_in_changes_between_members_as_percent_of_their_mean_size": 10.4}, "r²SCAN-D4 against ωB97M-V": {"on_each_member's_sign": {"agree": 6, "disagree": 0}, "on_each_pair's_order": {"agree": 13, "disagree": 0, "too_close_to_tell": 2}, "mean_difference": 0.0967, "mean_absolute_difference_as_percent_of_the_mean_size": 9.1, "mean_absolute_difference_in_changes_between_members_as_percent_of_their_mean_size": 13.5}, "B2GP-PLYP-D3(BJ) against ωB97M-V": {"on_each_member's_sign": {"agree": 6, "disagree": 0}, "on_each_pair's_order": {"agree": 13, "disagree": 0, "too_close_to_tell": 2}, "mean_difference": 0.108, "mean_absolute_difference_as_percent_of_the_mean_size": 6.7, "mean_absolute_difference_in_changes_between_members_as_percent_of_their_mean_size": 6.9}, "CCSD(T) against ωB97M-V": {"on_each_member's_sign": {"agree": 6, "disagree": 0}, "on_each_pair's_order": {"agree": 12, "disagree": 0, "too_close_to_tell": 3}, "mean_difference": -0.0267, "mean_absolute_difference_as_percent_of_the_mean_size": 3.7, "mean_absolute_difference_in_changes_between_members_as_percent_of_their_mean_size": 6.3}}}, {"quantity": "the threshold at 0 K of dissociative ionisation, in eV", "methods_and_checks": ["A threshold is the least energy that an electron has to bring for the parts at rest, with no barrier or resonance calculated, and a negative one means that the step gives out energy. Single points in PySCF, in a triple-zeta basis with diffuse functions (quadruple zeta for CCSD(T)), on ωB97X-D3(BJ) structures, with a shared spin–orbit shift and, unless the value is vertical, zero-point energy. A member may never have been made. Each ion has the lowest form that any start reached. Other isomers weren't searched for, and may lie lower. The check that follows covers only the members that are marked as within it. On 16 measured thresholds of dissociative ionisation (of halomethanes, three hydrides and three carbonyls), ωB97M-V is off by a mean of 0.25 eV (2.1%), which passes the limit of 3% that was set beforehand, as do its trends."], "members": [{"member": "e⁻ + Zr(MeCp)Me → Zr(MeCp)⁺ + CH3 + 2 e⁻", "ωB97M-V": 8.38, "PBE0-D3(BJ)": 8.31, "r²SCAN-D4": 8.22, "B2GP-PLYP-D3(BJ)": 8.4, "CCSD(T)": 8.5}, {"member": "e⁻ + Hf(MeCp)Me → Hf(MeCp)⁺ + CH3 + 2 e⁻", "note": "The methods disagree on the spin of Hf(MeCp)⁺: the triplet is lower in PBE0-D3(BJ) and r²SCAN-D4, by up to 0.07 eV. The relaxed Hf(MeCp)⁺ is taken as the singlet in every method. In ωB97M-V, Hf(MeCp)Me is a mixture of spins (⟨S²⟩ is 0.40, against 0.00 for a pure singlet), and no energy is corrected for that. Its own record has more doubts.", "ωB97M-V": 9.0, "PBE0-D3(BJ)": 8.85, "r²SCAN-D4": 8.77, "B2GP-PLYP-D3(BJ)": 8.91, "CCSD(T)": 9.0}, {"member": "e⁻ + Pt(MeCp)Me → Pt(MeCp)⁺ + CH3 + 2 e⁻", "note": "The triplet of Pt(MeCp)Me lies too close to its singlet to be sure of its spin.", "ωB97M-V": 9.59, "PBE0-D3(BJ)": 9.61, "r²SCAN-D4": 9.62, "B2GP-PLYP-D3(BJ)": 9.6, "CCSD(T)": 9.65}, {"member": "e⁻ + Al(MeCp)Me → Al(MeCp)⁺ + CH3 + 2 e⁻", "ωB97M-V": 8.51, "PBE0-D3(BJ)": 8.46, "r²SCAN-D4": 8.35, "B2GP-PLYP-D3(BJ)": 8.43, "CCSD(T)": 8.52}, {"member": "e⁻ + Ga(MeCp)Me → Ga(MeCp)⁺ + CH3 + 2 e⁻", "ωB97M-V": 8.11, "PBE0-D3(BJ)": 8.12, "r²SCAN-D4": 8.16, "B2GP-PLYP-D3(BJ)": 8.12, "CCSD(T)": 8.26}, {"member": "e⁻ + In(MeCp)Me → In(MeCp)⁺ + CH3 + 2 e⁻", "note": "In(MeCp)⁺ keeps 1 imaginary mode, of up to 63i cm⁻¹, which pushing the atoms that way didn't remove.", "ωB97M-V": 7.75, "PBE0-D3(BJ)": 7.67, "r²SCAN-D4": 7.69, "B2GP-PLYP-D3(BJ)": 7.61, "CCSD(T)": 7.78}], "agreement": {"margin": 0.05, "all methods": {"on_each_member's_sign": {"agree": 6, "disagree": 0}, "on_each_pair's_order": {"agree": 14, "disagree": 0, "too_close_to_tell": 1}}, "PBE0-D3(BJ) against ωB97M-V": {"on_each_member's_sign": {"agree": 6, "disagree": 0}, "on_each_pair's_order": {"agree": 15, "disagree": 0}, "mean_difference": -0.0533, "mean_absolute_difference_as_percent_of_the_mean_size": 0.7, "mean_absolute_difference_in_changes_between_members_as_percent_of_their_mean_size": 9.5}, "r²SCAN-D4 against ωB97M-V": {"on_each_member's_sign": {"agree": 6, "disagree": 0}, "on_each_pair's_order": {"agree": 15, "disagree": 0}, "mean_difference": -0.0883, "mean_absolute_difference_as_percent_of_the_mean_size": 1.3, "mean_absolute_difference_in_changes_between_members_as_percent_of_their_mean_size": 17.3}, "B2GP-PLYP-D3(BJ) against ωB97M-V": {"on_each_member's_sign": {"agree": 6, "disagree": 0}, "on_each_pair's_order": {"agree": 14, "disagree": 0, "too_close_to_tell": 1}, "mean_difference": -0.045, "mean_absolute_difference_as_percent_of_the_mean_size": 0.7, "mean_absolute_difference_in_changes_between_members_as_percent_of_their_mean_size": 9.9}, "CCSD(T) against ωB97M-V": {"on_each_member's_sign": {"agree": 6, "disagree": 0}, "on_each_pair's_order": {"agree": 14, "disagree": 0, "too_close_to_tell": 1}, "mean_difference": 0.0617, "mean_absolute_difference_as_percent_of_the_mean_size": 0.7, "mean_absolute_difference_in_changes_between_members_as_percent_of_their_mean_size": 9.3}}}, {"quantity": "the threshold at 0 K of dissociative attachment, with the electron on what remains, in eV", "methods_and_checks": ["A threshold is the least energy that an electron has to bring for the parts at rest, with no barrier or resonance calculated, and a negative one means that the step gives out energy. Single points in PySCF, in a triple-zeta basis with diffuse functions (quadruple zeta for CCSD(T)), on ωB97X-D3(BJ) structures, with a shared spin–orbit shift and, unless the value is vertical, zero-point energy. A member may never have been made. Each ion has the lowest form that any start reached. Other isomers weren't searched for, and may lie lower. Thresholds of attachment aren't checked against measurements."], "members": [{"member": "e⁻ + Zr(MeCp)Me → Zr(MeCp)⁻ + CH3", "note": "In ωB97M-V, Zr(MeCp)⁻ is a mixture of spins (⟨S²⟩ is 2.19, against 2.00 for a pure triplet), and no energy is corrected for that.", "ωB97M-V": 2.49, "PBE0-D3(BJ)": 2.34, "r²SCAN-D4": 2.21, "B2GP-PLYP-D3(BJ)": 2.51, "CCSD(T)": 2.28}, {"member": "e⁻ + Hf(MeCp)Me → Hf(MeCp)⁻ + CH3", "note": "ωB97M-V is 0.37 eV from CCSD(T) for this value, so the main value is unsure. In ωB97M-V, Hf(MeCp)Me is a mixture of spins (⟨S²⟩ is 0.40, against 0.00 for a pure singlet), and no energy is corrected for that. Its own record has more doubts.", "ωB97M-V": 2.93, "PBE0-D3(BJ)": 2.59, "r²SCAN-D4": 2.47, "B2GP-PLYP-D3(BJ)": 2.81, "CCSD(T)": 2.56}, {"member": "e⁻ + Pt(MeCp)Me → Pt(MeCp)⁻ (rearranged) + CH3", "note": "Pt(MeCp)⁻ has 1 stretched or broken Pt–C bond (3.73 Å). So this value isn't comparable with an intact ion's. The triplet of Pt(MeCp)Me lies too close to its singlet to be sure of its spin.", "ωB97M-V": 1.46, "PBE0-D3(BJ)": 1.39, "r²SCAN-D4": 1.31, "B2GP-PLYP-D3(BJ)": 1.32, "CCSD(T)": 1.28}, {"member": "e⁻ + In(MeCp)Me → In(MeCp)⁻ + CH3", "ωB97M-V": 0.51, "PBE0-D3(BJ)": 0.37, "r²SCAN-D4": 0.32, "B2GP-PLYP-D3(BJ)": 0.32, "CCSD(T)": 0.41}], "agreement": {"margin": 0.05, "all methods": {"on_each_member's_sign": {"agree": 4, "disagree": 0}, "on_each_pair's_order": {"agree": 6, "disagree": 0}}, "PBE0-D3(BJ) against ωB97M-V": {"on_each_member's_sign": {"agree": 4, "disagree": 0}, "on_each_pair's_order": {"agree": 6, "disagree": 0}, "mean_difference": -0.175, "mean_absolute_difference_as_percent_of_the_mean_size": 9.5, "mean_absolute_difference_in_changes_between_members_as_percent_of_their_mean_size": 9.9}, "r²SCAN-D4 against ωB97M-V": {"on_each_member's_sign": {"agree": 4, "disagree": 0}, "on_each_pair's_order": {"agree": 6, "disagree": 0}, "mean_difference": -0.27, "mean_absolute_difference_as_percent_of_the_mean_size": 14.6, "mean_absolute_difference_in_changes_between_members_as_percent_of_their_mean_size": 12.3}, "B2GP-PLYP-D3(BJ) against ωB97M-V": {"on_each_member's_sign": {"agree": 4, "disagree": 0}, "on_each_pair's_order": {"agree": 6, "disagree": 0}, "mean_difference": -0.108, "mean_absolute_difference_as_percent_of_the_mean_size": 6.4, "mean_absolute_difference_in_changes_between_members_as_percent_of_their_mean_size": 7.8}, "CCSD(T) against ωB97M-V": {"on_each_member's_sign": {"agree": 4, "disagree": 0}, "on_each_pair's_order": {"agree": 6, "disagree": 0}, "mean_difference": -0.215, "mean_absolute_difference_as_percent_of_the_mean_size": 11.6, "mean_absolute_difference_in_changes_between_members_as_percent_of_their_mean_size": 10.1}}}]}